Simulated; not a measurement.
{"formula": "LaInO3", "space_group": "P6_3cm", "property": "phonon spectrum", "method": {"name": "harmonic phonons by finite displacements in r²SCAN", "program": "The DFT code for the forces and phonopy 4.13 for the interpolation, with our own scripts for the force constants and sums", "known_error": "In our tests of r²SCAN on insulators without moments, the highest optical frequency at Γ, without any longitudinal shift, was typically 1.3% from the measured one (91 crystals) and the entropy at 298 K 1.2% (62), with nine in ten within about 6 and 4%, but one soft polar mode was 30% too low."}, "notes": ["The force constants are from frozen waves at 4 distinct wavevectors, on a superlattice that is at least 13 Å across.", "The LO–TO splitting is from Born charges and ε∞ found by perturbation theory with r²SCAN.", "The optical frequencies at Γ are without the shift of the longitudinal modes.", "The sums over the modes are given whether or not the crystal survives to each temperature, and leave out anharmonicity and thermal expansion.", "An instability between the calculated wavevectors could be missed, as could a weak one to a uniform strain.", "The Debye temperature is that of a Debye spectrum with the same mean frequency, and can lie far from the usual one, which rests on the sound waves.", "The dispersion's lines are in the reciprocal axes of the conventional cell, and run from Γ up to the wave that doubles the primitive cell. A point with * is interpolated, which is least sure for the lowest branches, and can make a real mode imaginary. At ζ = 0 the longitudinal modes have their shift for that direction.", "The remaining notes are on the crystal's structure and ground state.", "The gap in r²SCAN is typically 20 to 30% too narrow, by our tests."], "structure": {"cell": {"a": 6.61, "c": 12.437}, "sites": [["La", "2a", 0, 0, 0], ["La", "4b", "1/3", "2/3", 0.0302], ["In", "6c", 0.3337, 0, 0.2682], ["O", "2a", 0, 0, 0.2886], ["O", "4b", "1/3", "2/3", 0.2524], ["O", "6c", 0.3136, 0, 0.1012], ["O", "6c", 0.3531, 0, 0.4347]], "relaxed_in": "r²SCAN", "starting_structure": "a calculated one from the Alexandria database"}, "values": {"has_imaginary_modes": false, "highest_frequency_cm-1": 633, "optical_frequencies_at_gamma_cm-1": [65, 69, 69, 69, 77, 77, 79, 93, 98, 98, 134, 134, 134, 134, 143, 145, 145, 145, 145, 148, 165, 178, 178, 179, 179, 180, 183, 187, 188, 196, 208, 208, 209, 209, 215, 228, 249, 277, 277, 282, 282, 287, 287, 289, 289, 300, 302, 307, 322, 322, 330, 330, 330, 332, 332, 334, 334, 339, 339, 344, 344, 344, 364, 393, 393, 398, 398, 431, 431, 432, 432, 446, 464, 464, 465, 521, 521, 521, 522, 522, 546, 546, 546, 546, 584, 594, 628], "highest_longitudinal_frequency_at_gamma_cm-1": 633, "frequencies_at_zone_boundary_cm-1": {"A": [40, 40, 40, 40, 68, 68, 74, 74, 91, 91, 92, 92, 92, 92, 133, 133, 133, 133, 148, 148, 148, 148, 177, 177, 177, 177, 180, 180, 185, 185, 198, 198, 209, 209, 209, 209, 209, 209, 230, 230, 279, 279, 279, 279, 292, 292, 292, 292, 316, 316, 316, 316, 317, 317, 323, 323, 331, 331, 331, 331, 349, 349, 349, 349, 363, 363, 396, 396, 396, 396, 431, 431, 431, 431, 461, 461, 464, 464, 522, 522, 522, 522, 546, 546, 546, 546, 589, 589, 630, 630], "M": [68, 70, 77, 79, 81, 86, 87, 89, 92, 100, 102, 106, 111, 112, 113, 119, 119, 126, 126, 129, 141, 142, 146, 157, 159, 163, 167, 170, 173, 180, 188, 188, 193, 196, 208, 213, 240, 246, 256, 257, 264, 270, 276, 277, 279, 281, 285, 287, 293, 293, 299, 302, 310, 310, 319, 328, 332, 334, 335, 346, 358, 363, 365, 371, 376, 395, 403, 404, 405, 407, 409, 411, 434, 439, 455, 457, 491, 494, 522, 523, 531, 534, 548, 554, 556, 564, 565, 565, 579, 580], "L": [74, 74, 74, 74, 86, 86, 88, 88, 89, 89, 96, 96, 119, 119, 120, 120, 125, 125, 134, 134, 142, 142, 151, 151, 156, 156, 158, 158, 182, 182, 188, 188, 193, 193, 210, 210, 245, 245, 251, 251, 263, 263, 279, 279, 287, 287, 287, 287, 307, 307, 308, 308, 316, 316, 317, 317, 322, 322, 324, 324, 367, 367, 370, 370, 382, 382, 404, 404, 406, 406, 410, 410, 450, 450, 452, 452, 463, 463, 531, 531, 547, 547, 550, 550, 559, 559, 570, 570, 571, 571]}, "dispersion_cm-1": {"(ζ, 0, 0)": {"ζ = 0": [0, 0, 0, 65, 69, 69, 69, 77, 77, 79, 93, 98, 98, 134, 134, 135, 135, 143, 145, 145, 145, 145, 148, 165, 178, 178, 179, 179, 181, 183, 187, 189, 196, 208, 208, 209, 209, 215, 228, 249, 277, 282, 282, 287, 287, 289, 289, 300, 301, 307, 322, 322, 329, 330, 330, 332, 332, 332, 334, 339, 339, 343, 344, 344, 364, 377, 393, 398, 398, 431, 431, 432, 432, 446, 463, 464, 465, 516, 521, 521, 522, 522, 537, 546, 546, 546, 546, 584, 594, 628], "ζ = 1/4*": [42, 43, 70, 72, 74, 78, 81, 86, 88, 91, 99, 105, 111, 113, 121, 122, 124, 132, 134, 138, 146, 148, 150, 154, 157, 164, 175, 177, 178, 185, 186, 191, 192, 201, 204, 215, 228, 235, 243, 247, 266, 277, 278, 278, 283, 286, 287, 292, 294, 296, 311, 312, 320, 321, 324, 330, 333, 335, 335, 343, 348, 352, 356, 369, 373, 387, 395, 399, 402, 419, 420, 423, 423, 456, 456, 460, 473, 509, 522, 522, 529, 533, 537, 548, 550, 550, 552, 579, 586, 611], "ζ = 1/2": [68, 70, 77, 79, 81, 86, 87, 89, 92, 100, 102, 106, 111, 112, 113, 119, 119, 126, 126, 129, 141, 142, 146, 157, 159, 163, 167, 170, 173, 180, 188, 188, 193, 196, 208, 213, 240, 246, 256, 257, 264, 270, 276, 277, 279, 281, 285, 287, 293, 293, 299, 302, 310, 310, 319, 328, 332, 334, 335, 346, 358, 363, 365, 371, 376, 395, 403, 404, 405, 407, 409, 411, 434, 439, 455, 457, 491, 494, 522, 523, 531, 534, 548, 554, 556, 564, 565, 565, 579, 580]}, "(ζ, ζ, 0)": {"ζ = 0": [0, 0, 0, 65, 69, 69, 69, 77, 77, 79, 93, 98, 98, 134, 134, 135, 135, 143, 145, 145, 145, 145, 148, 165, 178, 178, 179, 179, 181, 183, 187, 189, 196, 208, 208, 209, 209, 215, 228, 249, 277, 282, 282, 287, 287, 289, 289, 300, 301, 307, 322, 322, 329, 330, 330, 332, 332, 332, 334, 339, 339, 343, 344, 344, 364, 377, 393, 398, 398, 431, 431, 432, 432, 446, 463, 464, 465, 516, 521, 521, 522, 522, 537, 546, 546, 546, 546, 584, 594, 628], "ζ = 1/3*": [71, 71, 75, 79, 79, 86, 86, 86, 92, 94, 102, 102, 109, 109, 111, 120, 120, 120, 125, 125, 130, 156, 157, 157, 163, 163, 170, 176, 176, 183, 191, 191, 195, 197, 197, 209, 244, 244, 255, 255, 263, 269, 280, 280, 280, 282, 282, 286, 293, 297, 297, 307, 307, 307, 322, 325, 325, 336, 336, 344, 363, 363, 368, 380, 380, 382, 401, 401, 403, 403, 407, 409, 440, 440, 445, 478, 482, 482, 521, 521, 528, 550, 553, 553, 561, 561, 562, 569, 569, 574], "ζ = 1/2": [68, 70, 77, 79, 81, 86, 87, 89, 92, 100, 102, 106, 111, 112, 113, 119, 119, 126, 126, 129, 141, 142, 146, 157, 159, 163, 167, 170, 173, 180, 188, 188, 193, 196, 208, 213, 240, 246, 256, 257, 264, 270, 276, 277, 279, 281, 285, 287, 293, 293, 299, 302, 310, 310, 319, 328, 332, 334, 335, 346, 358, 363, 365, 371, 376, 395, 403, 404, 405, 407, 409, 411, 434, 439, 455, 457, 491, 494, 522, 523, 531, 534, 548, 554, 556, 564, 565, 565, 579, 580]}, "(0, 0, ζ)": {"ζ = 0": [0, 0, 0, 65, 69, 69, 69, 77, 77, 79, 96, 98, 98, 134, 134, 135, 135, 143, 145, 145, 145, 145, 148, 178, 178, 178, 179, 179, 181, 187, 189, 196, 204, 208, 208, 209, 209, 226, 228, 249, 277, 277, 282, 282, 287, 287, 289, 289, 300, 301, 322, 322, 330, 330, 330, 332, 332, 334, 334, 337, 339, 339, 344, 344, 363, 364, 393, 393, 398, 398, 431, 431, 432, 432, 458, 463, 464, 465, 521, 521, 522, 522, 546, 546, 546, 546, 584, 594, 628, 633], "ζ = 1/4*": [21, 21, 38, 58, 58, 66, 69, 81, 85, 85, 94, 97, 97, 114, 134, 134, 134, 134, 146, 146, 147, 147, 171, 177, 177, 178, 178, 179, 182, 187, 190, 199, 205, 208, 208, 209, 209, 222, 225, 242, 277, 277, 281, 281, 289, 289, 290, 290, 306, 309, 319, 319, 322, 322, 327, 329, 329, 333, 334, 334, 345, 345, 347, 347, 363, 364, 393, 393, 397, 397, 431, 431, 432, 432, 459, 463, 464, 465, 521, 521, 522, 522, 546, 546, 546, 546, 586, 592, 629, 632], "ζ = 1/2": [40, 40, 40, 40, 68, 68, 74, 74, 91, 91, 92, 92, 92, 92, 133, 133, 133, 133, 148, 148, 148, 148, 177, 177, 177, 177, 180, 180, 185, 185, 198, 198, 209, 209, 209, 209, 209, 209, 230, 230, 279, 279, 279, 279, 292, 292, 292, 292, 316, 316, 316, 316, 317, 317, 323, 323, 331, 331, 331, 331, 349, 349, 349, 349, 363, 363, 396, 396, 396, 396, 431, 431, 431, 431, 461, 461, 464, 464, 522, 522, 522, 522, 546, 546, 546, 546, 589, 589, 630, 630]}}, "density_of_states": {"bin_width_cm-1": 40, "percent_of_modes": [0, 5, 11, 10, 10, 5, 6, 12, 8, 7, 6, 5, 1, 9, 4, 0]}, "mean_frequency_cm-1": 287, "mean_frequency_by_element_cm-1": {"La": 142, "In": 167, "O": 376}, "debye_temperature_of_the_mean_frequency_K": 551, "widest_gap_cm-1": 0, "zero_point_energy_meV_per_atom": 53.4, "vibrational_free_energy_meV_per_atom": {"50 K": 53, "100 K": 51, "200 K": 39, "298 K": 19, "600 K": -81, "1000 K": -271}, "vibrational_entropy_J_per_K_mol_atoms": {"50 K": 1.8, "100 K": 6.4, "200 K": 15.8, "298 K": 23.5, "600 K": 39.2, "1000 K": 51.6}, "isochoric_heat_capacity_J_per_K_mol_atoms": {"50 K": 3.9, "100 K": 9.8, "200 K": 17.4, "298 K": 20.8, "600 K": 23.7, "1000 K": 24.5}, "isochoric_specific_heat_at_298_K_J_per_g_K": 0.344, "mean_on_site_force_constant_N_per_m": {"La": 205, "In": 254, "O": 147}, "rms_displacement_along_one_axis_at_298_K_Å": {"La": 0.072, "In": 0.07, "O": 0.084}, "rms_displacement_along_one_axis_at_0_K_Å": {"La": 0.033, "In": 0.034, "O": 0.057}, "rms_displacement_by_axis_at_298_K_Å": {"La": {"c": 0.085, "perpendicular to c": 0.064}, "In": {"c": 0.061, "perpendicular to c": 0.074}, "O": {"c": 0.084, "perpendicular to c": 0.084}}}, "ground_state": {"method": "r²SCAN", "program": "dft", "energy_above_hull_meV_per_atom": 25, "magnetic_order": "none"}, "notes_on_the_results": {"notes": ["The zone's boundary is listed only where a wave doubles the cell. The softest mode there has 49% of its kinetic energy on La, 37% on In and 14% on O, and moves the atoms mostly perpendicular to c.", "The spectrum has no gap wider than 6 cm⁻¹.", "The remaining notes are on the crystal's structure and ground state.", "The crystal lies 25 meV per atom above another structure of this formula, a measured one (COD 2013696) in space group Pnma."]}, "run_times": {"this_property": ["r²SCAN single point (30 atoms, 4×4×4 k-mesh): 61 s on 4 vCPUs (AMD EPYC).", "r²SCAN single point, 80 runs: from 26 s (30 atoms, 4×4×4 k-mesh) to 74 s (60 atoms, 32 k-points) on 16 vCPUs (AMD EPYC), summing to 67 min.", "r²SCAN DFPT permittivity and Born charges with their ground state (30 atoms, 48 k-points, further k-points of its own for the field's response): 41 s on 16 vCPUs (AMD EPYC).", "phonopy, phonon spectrum and thermal properties from given force constants (30 atoms): 5 s on 4 vCPUs (AMD EPYC).", "phonopy, phonon density of states from given force constants (30 atoms): 3 s on 4 vCPUs (AMD EPYC).", "phonopy, phonon dispersion from given force constants (30 atoms): 2 s on 4 vCPUs (AMD EPYC).", "Together these used 18 vCPU-hours."]}}